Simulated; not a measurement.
{"material": "amorphous SiO₂/largely crystalline HfO₂ with an oxide layer of 50% Li and 50% Sr", "family": "dipole layers between amorphous silica and largely crystalline hafnia", "design": {"dopant": "Sr", "codopant": "Li", "share": 50}, "added_cations_1e14_per_cm2": {"Li": 3.63, "Sr": 3.63}, "method": "Learned potentials made this structure. NEP89 quenched the two films, and PET-MAD relaxed them, and then, with every mass set to 25 u, melted the middle of the stack at 5000 K, held it at 3200 K for 4.5 ps, cooled it to 1400 K in 9 ps and then to 100 K, and relaxed it. r²SCAN at 500 eV (PAW, Γ point, dipole correction) then relaxed it for up to 12 steps, towards 0.12 eV/Å. Atoms tagged 0 stayed where the potentials put them, and those tagged 2 moved as one body. The undoped stacks' and crystalline oxides' values were calculated beforehand in the DFT code, with the same PAW files. A threshold shift is the vacuum step of a blank, which is the same stack with a layer of HfO₂, less this stack's.", "check_against_measurements": "This method missed its check: for six elements, differences between mean shifts were 0.32 V off, where 0.25 was allowed and predicting no change gives 0.44. That supports a large change's direction, and not its size. The other quantities are unchecked. No measured shift was compared for Li. Measured with Sr alone, in other stacks: the most negative of five caps of unknown dose (Kirsch et al., Applied Physics Letters, 2008), whose shifts were 0.25 to 0.6 V in size (Sivasubramani et al., VLSI Symposium 2007).", "limits": "There is no silicon channel, gate metal or fixed charge, and the layer was put at the interface by hand. The potentials have no explicit long-range electrostatics. PET-MAD's energies favour large dipoles more than r²SCAN's do, so it probably exaggerates differences between layers. The slab's free faces can set its gap. The melt's height is fixed by an assumed volume for each oxide, which the added thickness mostly repeats.", "note": "This is one small glass. Its step scatters from glass to glass by 0.6 to 1.2 V, depending on the layer, so only the mean of many is a prediction. A state's shares are as the DFT code divides it among the atoms, and another division would give other shares.", "zero_of_the_shifts": "The blank only adds HfO₂ to HfO₂, which should shift nothing, yet its vacuum step lies 0.26 ± 0.05 V from that of the stack with no layer, for an unknown cause. So the zero of these shifts is unsure by about that much, and those from the blank were mostly more negative than the measured ones.", "threshold_shift_of_all_cells_V": {"mean": -0.884, "standard_error": 0.082, "cells": 128, "mean_from_the_stack_with_no_layer": -0.619}, "r2SCAN": {"vacuum_step_hafnia_less_silica_eV": -0.236, "slab_gap_eV": 3.829, "highest_filled_state_shares": {"O": 0.95, "Si": 0.0, "Hf": 0.05, "Sr": 0.0, "Li": 0.0}, "lowest_empty_state_shares": {"O": 0.69, "Si": 0.16, "Hf": 0.04, "Sr": 0.09, "Li": 0.02}, "threshold_shift_V": -2.15, "largest_force_left_eV_per_angstrom": 0.094, "dopants": {"Li": {"effective_coordination_number": 2.63, "oxygen_bond_angstrom": 1.951, "share_of_its_oxygens_on_Si": 0.54, "share_of_its_oxygens_on_Hf": 0.54}, "Sr": {"effective_coordination_number": 4.93, "oxygen_bond_angstrom": 2.568, "share_of_its_oxygens_on_Si": 0.53, "share_of_its_oxygens_on_Hf": 0.53}}, "Si_O_Si_bridges": 43, "oxygens_on_one_Si": 10, "O_O_bonds": 0}, "structure_from_the_learned_potentials": {"cell_angstrom": [10.5, 10.5, 28.0], "elements": "O Si Si Si O O O Si O O O Si Si O Si O Si Si Si O Si O O Si O O O Si Si O O O O O Si O O Si O O Si O O O O Si O O Si O O O O Si O Si O O O Si Si O O Si O O O O O O O O Hf O O Hf O O O O Hf O O Hf Hf O Hf O O O Hf O Hf O O O O O Hf O Hf O O O Hf O O Hf O O Hf Hf O O Hf O O O O Hf Hf O O O O Hf O Hf O O Hf O O O Hf O O O Hf O Hf O O Hf Sr O O Li Sr Li O Li Sr O O Li Sr O", "tags": "11100011111001000110111001011001110001011000001100101011000001110010000121212211121221122211111221212111221211112122221122111122221211222222112111111111111111", "positions_angstrom": [[5.596, 7.612, 14.644], [4.033, 4.34, 11.348], [6.392, 7.411, 9.033], [1.159, 3.825, 5.858], [6.919, 7.622, 5.874], [6.469, 1.469, 6.096], [10.163, 4.23, 9.843], [9.197, 3.59, 11.009], [9.153, 9.368, 13.127], [7.713, 0.145, 11.062], [3.281, 7.772, 9.971], [8.874, 3.632, 6.184], [10.361, 4.846, 8.359], [4.633, 7.568, 12.228], [3.841, 4.795, 5.662], [1.033, 4.197, 7.445], [7.846, 0.888, 6.773], [8.258, 1.08, 9.863], [4.14, 9.164, 9.854], [4.77, 3.497, 5.263], [6.271, 4.172, 16.303], [9.87, 0.936, 9.865], [2.062, 8.176, 12.152], [8.081, 8.376, 6.758], [1.217, 0.791, 8.095], [8.276, 4.767, 11.724], [1.856, 8.238, 7.276], [3.245, 7.211, 11.501], [0.499, 10.469, 9.269], [8.982, 2.022, 6.477], [10.392, 9.069, 8.728], [7.07, 6.844, 12.642], [3.636, 3.197, 12.359], [6.492, 5.729, 16.691], [2.26, 1.358, 6.993], [3.602, 4.779, 7.261], [3.718, 9.927, 8.486], [7.899, 10.256, 12.684], [2.317, 4.683, 5.07], [8.057, 2.643, 10.265], [5.946, 7.942, 13.139], [7.567, 8.204, 8.317], [1.594, 2.268, 5.844], [10.159, 4.002, 5.232], [4.715, 6.122, 5.341], [6.066, 3.047, 6.146], [5.569, 4.829, 11.801], [5.655, 8.644, 9.8], [0.318, 7.854, 7.752], [0.245, 6.421, 8.525], [1.364, 10.226, 10.61], [8.157, 9.908, 6.217], [1.862, 0.266, 13.11], [4.162, 3.597, 8.204], [10.007, 2.904, 12.197], [6.95, 5.668, 11.532], [7.372, 3.883, 5.622], [3.384, 2.216, 7.805], [7.768, 0.681, 8.358], [3.17, 9.232, 7.109], [5.41, 7.195, 6.35], [4.072, 3.941, 9.771], [6.913, 6.297, 10.056], [2.282, 9.835, 11.89], [5.585, 6.609, 7.866], [2.811, 0.039, 6.216], [3.801, 10.026, 11.223], [9.612, 7.793, 6.631], [8.996, 4.578, 7.506], [4.389, 8.449, 6.419], [5.712, 3.369, 7.718], [6.44, 9.462, 12.912], [4.188, 10.485, 22.501], [10.01, 6.817, 17.824], [5.66, 10.486, 21.116], [2.911, 10.434, 18.822], [2.895, 8.743, 22.874], [8.18, 6.985, 20.922], [9.068, 9.449, 17.626], [1.483, 8.676, 19.21], [0.54, 2.045, 17.632], [8.183, 3.486, 20.923], [6.9, 8.548, 19.166], [4.188, 3.486, 22.504], [6.772, 5.239, 21.408], [0.323, 5.168, 15.282], [0.725, 5.358, 17.207], [5.655, 6.987, 21.114], [0.089, 1.736, 22.924], [0.088, 8.737, 22.927], [4.895, 1.359, 16.832], [4.012, 8.866, 19.294], [8.194, 3.288, 18.76], [6.547, 0.358, 17.023], [7.215, 5.142, 19.259], [2.934, 10.487, 20.916], [5.336, 8.735, 22.929], [1.32, 0.073, 17.427], [9.44, 3.486, 22.505], [1.88, 5.304, 19.194], [1.521, 5.24, 21.402], [1.656, 1.794, 19.301], [6.926, 1.796, 19.326], [0.672, 1.746, 15.564], [1.525, 1.738, 21.401], [0.404, 6.989, 21.111], [3.496, 5.689, 14.682], [6.775, 1.736, 21.409], [4.478, 5.515, 19.006], [4.073, 1.695, 18.642], [2.144, 0.058, 15.378], [6.172, 6.688, 18.425], [5.66, 3.487, 21.117], [3.665, 10.255, 16.881], [1.524, 8.738, 21.4], [0.409, 10.488, 21.111], [0.086, 5.238, 22.927], [5.333, 5.237, 22.93], [7.576, 3.34, 16.833], [3.405, 3.748, 18.782], [9.438, 6.987, 22.504], [8.186, 10.48, 20.924], [2.041, 7.093, 16.995], [10.045, 3.891, 18.028], [9.242, 1.492, 18.342], [7.686, 10.438, 18.592], [2.932, 3.488, 20.92], [9.442, 10.484, 22.503], [8.146, 5.239, 22.878], [8.149, 1.738, 22.879], [0.299, 8.658, 17.451], [2.892, 5.242, 22.873], [2.102, 3.607, 17.225], [6.213, 3.838, 14.711], [6.773, 8.737, 21.407], [2.928, 6.996, 20.918], [0.407, 3.489, 21.112], [2.896, 1.739, 22.873], [4.185, 6.988, 22.502], [5.336, 1.736, 22.93], [3.11, 7.171, 18.819], [2.844, 8.821, 14.683], [8.146, 8.736, 22.88], [3.807, 7.368, 15.559], [2.337, 3.606, 14.585], [7.796, 1.107, 13.579], [4.954, 3.502, 17.072], [5.246, 5.313, 14.023], [0.312, 7.5, 13.899], [9.388, 6.779, 19.544], [4.612, 7.421, 17.379], [9.372, 10.139, 14.93], [5.369, 1.745, 13.23], [0.4, 9.18, 15.503], [3.778, 1.503, 15.074], [0.412, 1.288, 12.098], [8.921, 3.168, 14.506], [2.998, 5.628, 11.519]]}, "structure_after_r2SCAN": {"cell_angstrom": [10.5, 10.5, 28.0], "elements": "O Si Si Si O O O Si O O O Si Si O Si O Si Si Si O Si O O Si O O O Si Si O O O O O Si O O Si O O Si O O O O Si O O Si O O O O Si O Si O O O Si Si O O Si O O O O O O O O Hf O O Hf O O O O Hf O O Hf Hf O Hf O O O Hf O Hf O O O O O Hf O Hf O O O Hf O O Hf O O Hf Hf O O Hf O O O O Hf Hf O O O O Hf O Hf O O Hf O O O Hf O O O Hf O Hf O O Hf Sr O O Li Sr Li O Li Sr O O Li Sr O", "tags": "11100011111001000110111001011001110001011000001100101011000001110010000121212211121221122211111221212111221211112122221122111122221211222222112111111111111111", "positions_angstrom": [[5.382, 7.569, 14.605], [3.997, 4.26, 11.324], [6.392, 7.408, 9.037], [1.159, 3.825, 5.858], [6.919, 7.622, 5.874], [6.469, 1.469, 6.096], [10.174, 4.233, 9.843], [9.188, 3.567, 10.987], [9.158, 9.314, 12.788], [7.531, 0.165, 10.982], [3.311, 7.698, 9.864], [8.874, 3.632, 6.184], [10.361, 4.846, 8.359], [4.572, 7.46, 12.139], [3.841, 4.795, 5.662], [1.033, 4.197, 7.445], [7.846, 0.888, 6.773], [8.222, 1.078, 9.857], [4.131, 9.118, 9.836], [4.77, 3.497, 5.263], [5.953, 3.769, 16.082], [9.83, 0.868, 9.923], [1.961, 8.057, 11.948], [8.081, 8.376, 6.758], [1.217, 0.791, 8.095], [8.259, 4.746, 11.689], [1.856, 8.238, 7.276], [3.196, 7.114, 11.386], [0.477, 10.472, 9.251], [8.982, 2.022, 6.477], [10.392, 9.069, 8.728], [6.991, 6.732, 12.691], [3.599, 3.066, 12.266], [6.208, 5.325, 16.438], [2.26, 1.358, 6.993], [3.602, 4.779, 7.261], [3.718, 9.927, 8.486], [7.824, 10.15, 12.551], [2.317, 4.683, 5.07], [8.056, 2.654, 10.2], [5.836, 7.832, 13.122], [7.567, 8.204, 8.317], [1.594, 2.268, 5.844], [10.159, 4.002, 5.232], [4.715, 6.122, 5.341], [6.066, 3.047, 6.146], [5.527, 4.764, 11.764], [5.658, 8.647, 9.783], [0.318, 7.854, 7.752], [0.245, 6.421, 8.525], [1.413, 10.201, 10.507], [8.157, 9.908, 6.217], [1.702, 0.099, 13.022], [4.162, 3.597, 8.204], [9.969, 2.828, 12.154], [6.905, 5.611, 11.524], [7.372, 3.883, 5.622], [3.384, 2.216, 7.805], [7.768, 0.681, 8.358], [3.17, 9.232, 7.109], [5.41, 7.195, 6.35], [4.079, 3.898, 9.752], [6.894, 6.295, 10.07], [2.216, 9.714, 11.81], [5.585, 6.609, 7.866], [2.811, 0.039, 6.216], [3.772, 9.926, 11.233], [9.612, 7.793, 6.631], [8.996, 4.578, 7.506], [4.389, 8.449, 6.419], [5.712, 3.369, 7.718], [6.397, 9.318, 12.824], [3.863, 10.047, 22.241], [9.737, 6.407, 17.55], [5.335, 10.048, 20.856], [2.652, 10.003, 18.586], [2.57, 8.305, 22.614], [7.855, 6.547, 20.662], [8.869, 9.026, 17.549], [1.196, 8.255, 18.947], [0.236, 1.616, 17.389], [7.859, 3.048, 20.663], [6.603, 8.12, 18.917], [3.863, 3.048, 22.244], [6.447, 4.801, 21.148], [0.109, 4.784, 15.024], [0.439, 4.945, 16.968], [5.33, 6.549, 20.854], [-0.236, 1.297, 22.664], [-0.236, 8.299, 22.667], [4.686, 0.944, 16.653], [3.717, 8.418, 19.064], [7.892, 2.856, 18.523], [6.326, -0.082, 16.766], [6.896, 4.692, 18.998], [2.61, 10.049, 20.656], [5.011, 8.297, 22.669], [1.095, -0.327, 17.178], [9.115, 3.048, 22.244], [1.552, 4.866, 18.92], [1.197, 4.802, 21.142], [1.361, 1.389, 19.044], [6.606, 1.37, 19.059], [0.308, 1.301, 15.315], [1.2, 1.3, 21.141], [0.079, 6.551, 20.851], [3.382, 5.398, 14.422], [6.45, 1.298, 21.149], [4.161, 5.064, 18.782], [3.799, 1.274, 18.426], [1.952, -0.294, 15.187], [5.875, 6.255, 18.2], [5.335, 3.049, 20.857], [3.465, 9.83, 16.659], [1.199, 8.3, 21.14], [0.084, 10.05, 20.851], [-0.238, 4.799, 22.667], [5.008, 4.799, 22.67], [7.207, 2.885, 16.632], [3.091, 3.303, 18.537], [9.113, 6.549, 22.244], [7.861, 10.042, 20.664], [1.774, 6.688, 16.722], [9.699, 3.462, 17.64], [8.964, 1.083, 18.156], [7.412, 10.004, 18.374], [2.608, 3.05, 20.66], [9.118, 10.046, 22.243], [7.821, 4.801, 22.618], [7.824, 1.3, 22.619], [0.054, 8.242, 17.176], [2.568, 4.804, 22.613], [1.798, 3.171, 16.96], [5.956, 3.474, 14.486], [6.448, 8.298, 21.147], [2.603, 6.558, 20.658], [0.082, 3.051, 20.852], [2.571, 1.301, 22.613], [3.86, 6.55, 22.242], [5.012, 1.298, 22.67], [2.808, 6.729, 18.58], [2.553, 8.472, 14.441], [7.821, 8.298, 22.62], [3.556, 7.053, 15.356], [2.175, 3.3, 14.388], [7.746, 0.945, 13.507], [4.616, 3.112, 16.811], [5.109, 4.99, 13.844], [0.073, 7.291, 13.577], [9.068, 6.514, 19.264], [4.322, 6.965, 17.174], [9.458, 10.19, 14.636], [5.254, 1.484, 13.116], [0.13, 8.847, 15.257], [3.578, 1.137, 14.897], [0.165, 1.079, 12.082], [8.786, 2.975, 14.491], [2.945, 5.534, 11.409]]}, "run_times": ["melt and quench of 2 cells with the learned potential PET-MAD, 64 runs (158 atoms): 2,682 to 5,552 s each on 4 vCPUs (AMD EPYC, Intel Xeon).", "r²SCAN relaxation, 128 runs (158 atoms): 75 to 1,528 s each on 16 vCPUs (AMD EPYC, Intel Xeon).", "HSE06 single point, 4 runs (158 atoms): 374 to 922 s each on 16 vCPUs (AMD EPYC, Intel Xeon)."]}